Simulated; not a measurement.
{"formula": "Hf2Zn2In", "space_group": "P4/mbm", "property": "relaxed structure and formation energy", "method": {"name": "r²SCAN", "program": "dft", "known_error": "On alloys and other crystals with few anions or none in our tests, it missed measured formation enthalpies by 0.05 eV per atom and volumes by 1.5% on average. Its competing phases and elements may have used any of our builds. Put on one zero, their energies agreed within 0.13 meV per atom in nine of ten, but about one magnetic run in fifty ended in another state."}, "notes": ["DFT took every step of the relaxation. No distortion of lower symmetry was looked for, except any that an order of spins or orbitals brings, so the crystal may be unstable against one.", "The values with spin–orbit coupling rest on a further run, with no atom moved. All the others leave it out.", "The hull is built from a list of measured and predicted phases of these elements, in the same method. Most of those were relaxed by a learned potential and then loosely by DFT, which in a few left the potential's cell as it was.", "In our tests the cohesive energies of 22 transition metals missed by 0.4 eV per atom on average, and a compound carries its elements' errors in proportion.", "The states at the Fermi level are averaged over about 0.1 eV.", "The formation energy is relative to hcp Hf, hcp Zn and tetragonal In."], "caution": "Some of these results are doubtful; see the notes after them.", "values": {"formation_energy_eV_per_atom": -0.243, "energy_above_hull_meV_per_atom": 49, "cohesive_energy_eV_per_atom": 3.86, "band_gap_eV": 0.0, "states_at_fermi_level_per_eV_per_atom": 0.32, "unenhanced_sommerfeld_coefficient_mJ_per_K2_per_mol_of_atoms": 0.76, "density_g_per_cm3": 10.87, "volume_Å3_per_atom": 18.42, "magnetic_order": "none", "formation_energy_with_spin_orbit_eV_per_atom": -0.244, "band_gap_with_spin_orbit_eV": 0.0, "states_at_fermi_level_with_spin_orbit_per_eV_per_atom": 0.32, "dimensions_of_bonding": 3, "is_polar": false, "nearest_neighbours_Å": {"Zn–Zn": 2.47, "Hf–Zn": 2.72, "Zn–In": 2.94}, "neighbours": {"Hf": "6 Zn (2 at 2.72 and 4 at 2.79 Å), 4 In at 3.20 Å and 2 Hf at 3.40 Å", "Zn": "1 Zn at 2.47 Å, 6 Hf (2 at 2.72 and 4 at 2.79 Å) and 2 In at 2.94 Å", "In": "4 Zn at 2.94 Å, 8 Hf at 3.20 Å and 2 In at 3.40 Å"}, "lowest_mixture_of_other_formulas": [{"formula": "HfZn2", "space_group": "Fd-3m", "share_of_atoms": 0.6, "formation_energy_eV_per_atom": -0.288, "structure_is_from": "the Materials Project"}, {"formula": "HfIn", "space_group": "P4/mmm", "share_of_atoms": 0.4, "formation_energy_eV_per_atom": -0.257, "structure_is_by_analogy": true}], "energy_above_that_mixture_meV_per_atom": 32, "lower_form_from_a_second_start": {"space_group": "P4/mbm", "cell": {"a": 6.708, "c": 4.115}, "sites": [["Hf", "4g", 0.1663, 0.6663, 0], ["Zn", "4h", 0.3726, 0.8726, 0.5], ["In", "2b", 0, 0, 0.5]]}}, "structure": {"cell": {"a": 7.355, "c": 3.405}, "sites": [["Hf", "4g", 0.177, 0.677, 0], ["Zn", "4h", 0.3813, 0.8813, 0.5], ["In", "2b", 0, 0, 0.5]], "relaxed_in": "r²SCAN", "before_relaxation": {"source": "a calculated one from the Alexandria database", "space_group": "P4/mbm", "cell": {"a": 7.454, "c": 3.394}, "sites": [["Hf", "4g", 0.177, 0.677, 0], ["Zn", "4h", 0.3813, 0.8813, 0.5], ["In", "2b", 0, 0, 0.5]]}}, "notes_on_the_results": {"notes": ["Started from a learned potential's guess instead, DFT relaxes the crystal into another form, with space group P4/mbm and 18.51 Å³ per atom, which is 34 meV per atom lower.", "Neighbours in that form: Hf has 6 Zn (2 at 2.84 and 4 at 2.86 Å), 5 Hf (1 at 3.16 and 4 at 3.54 Å) and 4 In at 3.24 Å. Zn has 1 Zn at 2.42 Å, 2 In at 2.64 Å and 6 Hf (2 at 2.84 and 4 at 2.86 Å). In has 4 Zn at 2.64 Å and 8 Hf at 3.24 Å [cuboctahedron].", "The other values and the later notes are of the crystal, and not of that form.", "The crystal lies 49 meV per atom above another structure of this formula, one from OQMD in space group Cmmm. That structure has a formation energy of −0.293 eV per atom and 18.3 Å³ per atom, and is listed with 5 atoms in its primitive cell. On its own mesh of k-points, that structure's gap is zero in r²SCAN.", "No lower state came from starting with parallel spins."]}, "run_times": {"relaxation_and_ground_state": ["The learned potential PET-MAD, first guess at the structure, which DFT may not use (10 atoms): 11 s on 4 vCPUs (Intel Xeon).", "r²SCAN single point, 14 runs (10 atoms): from 14 s (180 k-points, light settings) to 57 s (180 k-points, spin-polarised, light settings) on 4 vCPUs (Intel Xeon), summing to 5.8 min.", "r²SCAN single point, 3 runs (20 atoms, 96 k-points, spin-polarised, light settings): 12 to 16 s each on 16 vCPUs (Intel Xeon), summing to 43 s.", "r²SCAN relaxation, 2 runs (10 atoms): 22 s (72 k-points, 5 steps) and 47 s (192 k-points, 8 steps) on 4 vCPUs (Intel Xeon).", "r²SCAN relaxation (10 atoms, 275 k-points, 4 steps): 8 s on 16 vCPUs (Intel Xeon).", "r²SCAN single point with band energies (10 atoms, 252 k-points, bands at 139 k-points): 13 s on 16 vCPUs (Intel Xeon).", "r²SCAN single point with density of states (10 atoms, 108 k-points, 864-point k-mesh for the density of states): 35 s on 4 vCPUs (Intel Xeon).", "r²SCAN+SOC single point with density of states (10 atoms, 108 k-points, 864-point k-mesh for the density of states): 33 s on 16 vCPUs (Intel Xeon).", "Together these used 57 vCPU-minutes."]}}